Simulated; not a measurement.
{"formula": "EuCuP", "space_group": "P6_3/mmc", "property": "surface energy and work function", "of": {"face": "(1 0 -1 2)", "termination": "CuP, with 2 Eu at 0.45 Å beneath it as cut"}, "method": {"name": "r²SCAN on a slab", "program": "dft", "known_error": "In our r²SCAN tests on four faces of Fe and Ni, work functions were 0.25 to 1.0 eV too low, and Fe's mean surface energy matched measurement; other magnets' are untested."}, "notes": ["The slab was started in the crystal's magnetic order, and no other was tried at the face.", "The surface stress is rough: in our test on one face of a metal, it went from 0.8 to 1.9 N/m with the mesh and the thickness.", "The moments are sizes, for each element's outermost atoms, however deep those lie. Each is within a sphere whose radius is about 0.4 of its atom's shortest bond, so a change in that bond at the face changes the value by that alone.", "The cut breaks 13.7 Eu–Cu (3.11 Å), 13.7 Eu–P (3.11 Å) and 4.6 Cu–P (2.33 Å) bonds per nm², for the two new faces together.", "The slab is bare and stoichiometric. A learned potential (PET-OMat) chose its cut and starting positions, from which r²SCAN relaxed it. A reconstruction may have been missed, and no other thickness was tried.", "The remaining notes are on the crystal's structure and ground state.", "r²SCAN puts Eu's filled 4f levels too high, which narrows the gap of a compound of divalent Eu or closes it, and its volume can be 5% too small.", "r²SCAN can choose the wrong magnetic order in a metal."], "structure": {"cell": {"a": 4.032, "c": 8.267}, "sites": [["Eu", "2a", 0, 0, 0], ["Cu", "2c", "1/3", "2/3", 0.25], ["P", "2d", "1/3", "2/3", 0.75]], "relaxed_in": "r²SCAN", "starting_structure": "a calculated one from the Materials Project", "slab": {"atoms": 24, "thickness_A": 10.7, "surface_cell": {"a": 4.03, "b": 10.82, "gamma": 90.0}}}, "values": {"surface_energy_J_per_m2": 0.99, "work_function_eV": 3.15, "tensile_surface_stress_averaged_over_directions_N_per_m": 0.2, "outer_atoms_move_out_from_slab_middle_A": {"P": -0.2, "Cu": -0.23}, "moment_within_spheres_of_topmost_atoms_μB": {"Eu": 6.8}, "their_moment_within_spheres_in_the_crystal_μB": {"Eu": 6.79}}, "ground_state": {"method": "r²SCAN", "program": "dft", "energy_above_hull_meV_per_atom": 0, "magnetic_order": "ferromagnetic"}, "run_times": {"this_property": ["The learned potential PET-OMat, first guess at the structure, which DFT may not use (6 atoms): 8 s on 4 vCPUs (AMD EPYC).", "The learned potential PET-OMat, screening and relaxations of candidate slabs, 3 runs (at most 96 atoms): from 22 s (1 face) to 3.1 min (13 faces) on 16 vCPUs (AMD EPYC), summing to 4.3 min.", "r²SCAN relaxation in a fixed cell, 4 runs (spin-polarised, cell with vacuum): from 73 s (24 atoms, 54 k-points, 4 steps) to 3.2 min (24 atoms, 36 k-points, 5 steps) on 16 vCPUs (AMD EPYC), summing to 8.7 min.", "r²SCAN single point, 6 runs (spin-polarised): from 46 s (12 atoms, 896 k-points) to 4.3 min (48 atoms, 42 k-points, cell with vacuum) on 16 vCPUs, summing to 13 min.", "r²SCAN single point, 2 runs (6 atoms, spin-polarised): 3.2 min (1,764 k-points) and 3.2 min (1,750 k-points) on 4 vCPUs (AMD EPYC).", "Together these used 7.4 vCPU-hours.", "These runs were for 4 cuts of its faces together."]}}